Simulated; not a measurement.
{"formula": "NaNi(NO3)2", "space_group": "R-3", "property": "band gap", "method": {"name": "HSE06, without phonons or spin–orbit coupling", "program": "dft", "known_error": "In our tests HSE06 and r²SCAN disagreed on which magnets are half-metals, as on Co₂MnSi and Co₂FeSi, and we have no test of one spin's gap against measurement."}, "notes": ["HSE06 exaggerates a metal's splitting of the spins, and can make a half-metal of one that really has no such gap, or no moments.", "The calculation keeps the crystal's symmetry, so it could miss a gap that needs orbitals or charges to order, or atoms to pair.", "The remaining notes are on the crystal's structure and ground state.", "r²SCAN+U can choose the wrong magnetic order, or give one to a crystal that really has none."], "caution": "The crystal's structure or ground state is in some doubt; see the notes after the results.", "values": {"band_gap_eV": 0.0, "gap_of_one_spin_eV": 4.65, "sizes_of_the_largest_moments_within_atomic_spheres_μB": {"Ni": 1.63, "N": 0.15}}, "structure": {"cell": {"a": 4.728, "c": 16.311}, "sites": [["Na", "3a", 0, 0, 0], ["Ni", "3b", 0, 0, 0.5], ["N", "6c", 0, 0, 0.2378], ["O", "18f", 0.0314, 0.2843, 0.2427]], "relaxed_in": "r²SCAN+U (U = 2.4 eV on Ni)", "starting_structure": "a calculated one from the Alexandria database"}, "ground_state": {"method": "r²SCAN+U", "program": "dft", "energy_above_hull_meV_per_atom": 163, "band_gap_eV": 0.0, "magnetic_order": "ferromagnetic"}, "notes_on_the_results": {"notes": ["The bands touch, cross or nearly do, so any gap is under 0.05 eV.", "The band edges aren't followed once the gap has closed, so how far the bands overlap or have crossed is unknown.", "It is a half-metal in HSE06: the majority spin has a gap of 4.65 eV, with the Fermi level about 3.5 eV above the gap's lower edge.", "In r²SCAN+U it is a half-metal too.", "The remaining notes are on the crystal's structure and ground state.", "The crystal comes out as a metal with its U, which suits insulators: a U favours moments, and an order of charges or orbitals that would open a gap can be missed."]}, "run_times": {"this_property": ["HSE06 single point with band energies, 2 runs (10 atoms, 196 k-points, bands at 12 k-points, spin-polarised): 71 to 78 s each on 16 vCPUs (Intel Xeon).", "PBEsol+U single point, 2 runs (10 atoms, 25 k-points, spin-polarised): 3 to 4 s each on 4 vCPUs (Intel Xeon).", "PBEsol+U search for the lowest filling of the orbitals (10 atoms, 25 k-points, spin-polarised, light settings): 3 s on 4 vCPUs (Intel Xeon).", "Together these used 40 vCPU-minutes."]}}